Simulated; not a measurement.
{"formula": "Cu2ZnSiSe4", "space_group": "Pmn2_1", "property": "lattice thermal conductivity", "of": {"temperature_K": 300}, "method": {"name": "the phonons' Boltzmann equation with three-phonon, four-phonon and isotope scattering, and wave-like tunnelling between branches, on forces from r²SCAN", "program": "The DFT code, phono3py 4.13 and FourPhonon 1.3, with our own scripts for the force constants", "known_error": "In our test of r²SCAN near 300 K on 44 crystals that are bonded in three dimensions, it lay typically 13% above single crystals' measured values and 50% above polycrystals', and one in ten was off by a factor of 2."}, "notes": ["The crystal is taken as perfectly ordered, and any mixing of its elements on one kind of site, as in a solid solution, would usually lower the conductivity, and greatly if their masses differ widely.", "The conductivity is a mean over directions, for the perfect lattice as it is at 0 K, whether or not that survives to this temperature.", "The force constants were fitted to the forces in 86 randomly displaced supercells, with Born charges found by perturbation theory with r²SCAN.", "The strongest bonds set the cubic forces' share, which says little of a loosely held atom.", "The carriers' medians are weighted by the heat that each mode carries, and that of the free path needn't be the product of the other two. These medians follow whichever modes still carry the heat, so more scattering can raise them.", "Branches are counted from the lowest at each wavevector.", "The phonons' mesh has 441 wavevectors, and a listed mode's share of the heat is that of all its equivalent wavevectors together. The modes nearest Γ also stand for the longer waves that the mesh misses, so their shares, and those of the lowest frequencies, depend on the mesh.", "Tunnelling between branches is in the conductivity, and is left out of the shares of the heat and of the medians.", "The grains' walls are taken to scatter every phonon. The values by axis within one grain have the bulk crystal's tunnelling.", "An element's sites are numbered in the order in which the structure lists them.", "Wavevectors q are in the reciprocal axes of the conventional cell.", "The remaining notes are on the crystal's structure and ground state.", "r²SCAN puts Cu's and Ag's filled d levels too high, so such a compound's gap is typically 0.6 to 1.1 eV too narrow, and can close."], "structure": {"cell": {"a": 7.738, "b": 6.772, "c": 6.452}, "sites": [["Cu", "4b", 0.2478, 0.1732, 0], ["Zn", "2a", 0, 0.3484, 0.4898], ["Si", "2a", 0, 0.6687, 0.9899], ["Se", "2a", 0, 0.3493, 0.8726], ["Se", "2a", 0, 0.6813, 0.3471], ["Se", "4b", 0.2399, 0.8369, 0.8703]], "relaxed_in": "r²SCAN", "starting_structure": "a calculated one from the Materials Project"}, "values": {"conductivity_W_per_m_K": 4.9, "conductivity_by_axis_W_per_m_K": {"a": 5.0, "b": 4.3, "c": 5.4}, "isotopically_pure_conductivity_W_per_m_K": 4.9, "conductivity_in_100_nm_grains_W_per_m_K": 2.1, "conductivity_by_axis_within_one_100_nm_grain_W_per_m_K": {"a": 2.3, "b": 1.8, "c": 2.3}, "frequency_below_which_heat_is_carried_in_100_nm_grains_cm-1": {"50%": 42, "90%": 91}, "percent_of_heat_by_the_lowest_three_branches_in_100_nm_grains": 73, "lattice_thermal_diffusivity_mm2_per_s": 2.7, "isochoric_heat_capacity_MJ_per_m3_K": 1.82, "heat_carriers": {"median_free_path_nm": 160, "median_speed_km_per_s": 2.2, "median_lifetime_ps": 57, "percent_of_heat_capacity_that_carries_half_the_heat": 0.29}, "frequency_below_which_heat_is_carried_cm-1": {"50%": 32, "90%": 61}, "percent_of_heat_by_frequency_cm-1": {"0 to 20": 22, "20 to 30": 25, "30 to 40": 20, "40 to 50": 16, "50 to 60": 6, "60 to 70": 3, "70 to 80": 2, "80 to 90": 2, "over 90": 4}, "percent_of_heat_by_branch": {"1": 33, "2": 31, "3": 24, "4": 1, "5": 1, "6": 1, "7 to 48": 9}, "modes_that_carry_the_most_heat": [{"branch": 3, "at": "q = (0, 0, 1/9)", "equivalent_wavevectors": 2, "frequency_cm-1": 30, "speed_km_per_s": 5.1, "lifetime_ps": 81, "percent_of_heat": 4.0}, {"branch": 2, "at": "q = (0, 0, 1/9)", "equivalent_wavevectors": 2, "frequency_cm-1": 12, "speed_km_per_s": 2.1, "lifetime_ps": 450, "percent_of_heat": 3.7}, {"branch": 1, "at": "q = (1/7, 0, 0)", "equivalent_wavevectors": 2, "frequency_cm-1": 14, "speed_km_per_s": 2.2, "lifetime_ps": 330, "percent_of_heat": 3.5}, {"branch": 3, "at": "q = (1/7, 0, 1/9)", "equivalent_wavevectors": 4, "frequency_cm-1": 38, "speed_km_per_s": 4.3, "lifetime_ps": 53, "percent_of_heat": 3.5}, {"branch": 2, "at": "q = (1/7, 0, 0)", "equivalent_wavevectors": 2, "frequency_cm-1": 14, "speed_km_per_s": 2.3, "lifetime_ps": 290, "percent_of_heat": 3.3}, {"branch": 3, "at": "q = (0, 1/7, 1/9)", "equivalent_wavevectors": 4, "frequency_cm-1": 41, "speed_km_per_s": 4.3, "lifetime_ps": 45, "percent_of_heat": 3.2}, {"branch": 1, "at": "q = (0, 0, 1/9)", "equivalent_wavevectors": 2, "frequency_cm-1": 12, "speed_km_per_s": 2.1, "lifetime_ps": 380, "percent_of_heat": 3.1}, {"branch": 1, "at": "q = (0, 1/7, 0)", "equivalent_wavevectors": 2, "frequency_cm-1": 16, "speed_km_per_s": 2.2, "lifetime_ps": 240, "percent_of_heat": 2.9}], "heat_capacity_weighted_anharmonic_linewidth_percent_of_frequency": 2.1, "cubic_forces_at_classical_thermal_displacements_percent_of_harmonic": 21, "four_phonon_percent_of_heat_carrying_phonons_scattering": 13, "tunnelling_percent_of_conductivity": 3}, "ground_state": {"method": "r²SCAN", "program": "dft", "energy_above_hull_meV_per_atom": 4, "magnetic_order": "none"}, "notes_on_the_results": {"notes": ["The conductivity would be 14% higher without four-phonon scattering, and unchanged in the relaxation-time approximation.", "Our own correction for the longest sound waves, which phono3py's mesh samples poorly, gives 20% of the conductivity.", "Tunnelling isn't calculated again for the mean values without four-phonon scattering, with one isotope of each element and in grains, but is held at 0.14 W/(m K).", "By the fitted force constants, the lowest optical mode at Γ is 48 cm⁻¹, moving the atoms mostly along a, with 54% of its kinetic energy on Cu and 46% on Se (23% on Se1 and 21% on Se2); and the lowest mode of the waves that double the cell, at q = (0, 1/2, 0), is 41 cm⁻¹, moving the atoms mostly along a, with 54% of its kinetic energy on Se (26% on Se3 and 14% on Se1), 26% on Cu and 15% on Zn.", "A separate calculation of its harmonic spectrum, by frozen waves, found no imaginary mode at its own wavevectors."]}, "run_times": {"this_property": ["Drawing of randomly displaced supercells: 2 s on 4 vCPUs (AMD EPYC).", "r²SCAN single point, 68 runs: from 11 s (64 atoms, 4 k-points) to 86 s (80 atoms, 12 k-points) on 16 vCPUs, summing to 30 min.", "r²SCAN single point, 8 runs (80 atoms): from 3 s (2×2×2 k-mesh) to 4 s (9 k-points) on one H100 GPU, summing to 28 s.", "r²SCAN single point, 14 runs: from 30 s (64 atoms, 4 k-points) to 3.4 min (48 atoms, 12 k-points) on 4 vCPUs, summing to 16 min.", "r²SCAN DFPT permittivity and Born charges with their ground state (16 atoms, 72 k-points, further k-points of its own for the field's response): 8 s on one H100 GPU.", "phono3py and FourPhonon, phonon Boltzmann transport with three-phonon scattering and randomly sampled four-phonon processes, after a fit of force constants to given forces (16 atoms, 441 three-phonon q-points): 5.2 min on 16 vCPUs (Intel Xeon).", "Together these used 10 vCPU-hours and 36 s of an H100."]}}